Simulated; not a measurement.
{"material": "amorphous SiO₂/largely crystalline HfO₂ with an oxide layer of 50% La and 50% Li", "family": "dipole layers between amorphous silica and largely crystalline hafnia", "design": {"dopant": "La", "codopant": "Li", "share": 50}, "added_cations_1e14_per_cm2": {"La": 3.63, "Li": 3.63}, "method": "Learned potentials made this structure. NEP89 quenched the two films, and PET-MAD relaxed them, and then, with every mass set to 25 u, melted the middle of the stack at 5000 K, held it at 3200 K for 4.5 ps, cooled it to 1400 K in 9 ps and then to 100 K, and relaxed it. r²SCAN at 500 eV (PAW, Γ point, dipole correction) then relaxed it for up to 12 steps, towards 0.12 eV/Å. Atoms tagged 0 stayed where the potentials put them, and those tagged 2 moved as one body. The undoped stacks' and crystalline oxides' values were calculated beforehand in the DFT code, with the same PAW files. A threshold shift is the vacuum step of a blank, which is the same stack with a layer of HfO₂, less this stack's.", "check_against_measurements": "This method missed its check: for six elements, differences between mean shifts were 0.32 V off, where 0.25 was allowed and predicting no change gives 0.44. That supports a large change's direction, and not its size. The other quantities are unchecked. No measured shift was compared for Li.", "limits": "There is no silicon channel, gate metal or fixed charge, and the layer was put at the interface by hand. The potentials have no explicit long-range electrostatics. PET-MAD's energies favour large dipoles more than r²SCAN's do, so it probably exaggerates differences between layers. The slab's free faces can set its gap. The melt's height is fixed by an assumed volume for each oxide, which the added thickness mostly repeats.", "note": "This is one small glass. Its step scatters from glass to glass by 0.6 to 1.2 V, depending on the layer, so only the mean of many is a prediction. A state's shares are as the DFT code divides it among the atoms, and another division would give other shares.", "zero_of_the_shifts": "The blank only adds HfO₂ to HfO₂, which should shift nothing, yet its vacuum step lies 0.26 ± 0.05 V from that of the stack with no layer, for an unknown cause. So the zero of these shifts is unsure by about that much, and those from the blank were mostly more negative than the measured ones.", "threshold_shift_of_all_cells_V": {"mean": -0.989, "standard_error": 0.079, "cells": 128, "mean_from_the_stack_with_no_layer": -0.724}, "r2SCAN": {"vacuum_step_hafnia_less_silica_eV": 1.229, "slab_gap_eV": 2.971, "highest_filled_state_shares": {"Si": 0.0, "O": 0.95, "Hf": 0.05, "La": 0.0, "Li": 0.0}, "lowest_empty_state_shares": {"Si": 0.24, "O": 0.69, "Hf": 0.01, "La": 0.02, "Li": 0.03}, "threshold_shift_V": -2.829, "largest_force_left_eV_per_angstrom": 0.097, "dopants": {"La": {"effective_coordination_number": 4.53, "oxygen_bond_angstrom": 2.382, "share_of_its_oxygens_on_Si": 0.32, "share_of_its_oxygens_on_Hf": 0.84}, "Li": {"effective_coordination_number": 3.14, "oxygen_bond_angstrom": 1.899, "share_of_its_oxygens_on_Si": 0.69, "share_of_its_oxygens_on_Hf": 0.46}}, "Si_O_Si_bridges": 43, "oxygens_on_one_Si": 10, "O_O_bonds": 0}, "structure_from_the_learned_potentials": {"cell_angstrom": [10.5, 10.5, 28.0], "elements": "Si Si Si Si O Si O O O O O O O O Si O Si O O O O Si Si O Si O Si Si O Si O Si O O Si O O Si Si O Si O O O Si O Si O O O O O O O O Si O O O Si O O O O O O Si O O O Si O O O O Hf Hf Hf O O Hf O Hf O Hf O O Hf O O Hf Hf O O Hf Hf O O Hf Hf O O O O Hf O O Hf O Hf O O Hf O O O O O O O Hf O O O O Hf Hf O O O O O Hf Hf O O O O O O O O Hf Hf La La O Li O Li La O O La O O O Li Li O", "tags": "1011010101001010100110011001000000101001000111001101111100101101010111101222222221111221111221211111112211122121212122121112112122111222121222221111111111111111", "positions_angstrom": [[5.462, 5.474, 15.537], [0.029, 0.477, 6.046], [3.633, 0.125, 11.443], [1.323, 1.164, 9.687], [0.359, 4.674, 5.407], [9.382, 2.636, 10.862], [9.82, 3.483, 7.429], [6.841, 0.793, 11.234], [0.684, 6.24, 7.616], [6.239, 5.688, 16.982], [0.181, 1.954, 5.394], [3.672, 9.9, 7.698], [10.04, 7.595, 9.892], [10.15, 7.222, 5.418], [4.5, 3.933, 9.364], [7.643, 7.976, 5.496], [10.289, 6.186, 8.999], [6.54, 6.491, 7.294], [8.519, 3.264, 5.126], [7.664, 0.144, 13.681], [2.122, 6.672, 11.488], [5.299, 6.483, 8.306], [2.772, 0.63, 7.097], [3.106, 9.226, 12.107], [8.084, 0.192, 12.148], [7.267, 3.893, 7.348], [9.726, 9.904, 8.567], [5.832, 2.021, 11.624], [4.418, 3.445, 7.797], [9.18, 8.419, 5.922], [9.658, 9.838, 5.246], [4.358, 3.107, 6.227], [4.987, 6.878, 5.215], [2.139, 1.494, 8.325], [1.919, 5.086, 10.968], [1.559, 10.446, 6.254], [4.705, 7.108, 11.766], [0.732, 6.16, 5.986], [6.57, 6.749, 5.705], [5.306, 8.027, 8.838], [3.713, 6.039, 5.878], [9.44, 8.628, 7.541], [3.912, 6.239, 7.482], [5.226, 2.842, 10.332], [4.151, 9.124, 9.027], [1.801, 4.184, 12.255], [8.556, 4.02, 8.303], [9.779, 0.637, 7.49], [7.807, 7.982, 18.534], [1.533, 3.412, 15.316], [2.232, 6.563, 5.485], [0.346, 2.361, 10.118], [5.452, 5.303, 9.41], [8.691, 9.132, 11.944], [8.398, 3.109, 9.65], [8.582, 8.287, 10.509], [7.074, 5.351, 5.055], [8.817, 5.601, 8.626], [9.355, 3.631, 12.1], [9.993, 3.36, 5.818], [0.599, 5.22, 10.01], [4.512, 10.268, 10.12], [3.708, 4.437, 5.53], [0.595, 10.171, 9.456], [3.584, 1.677, 6.138], [2.269, 0.933, 11.0], [7.146, 3.866, 5.724], [3.098, 4.461, 9.978], [2.986, 8.239, 9.781], [8.494, 9.662, 9.567], [3.338, 7.746, 11.371], [5.812, 2.971, 5.493], [9.374, 5.58, 17.153], [0.711, 6.665, 22.892], [7.714, 6.664, 22.885], [4.214, 0.046, 21.414], [5.963, 2.71, 22.515], [7.714, 0.047, 21.416], [5.964, 4.181, 21.122], [9.466, 6.709, 20.929], [9.463, 2.71, 22.522], [6.489, 3.235, 18.588], [7.831, 9.744, 17.5], [4.226, 5.627, 19.3], [0.753, 9.368, 16.268], [5.965, 6.708, 20.929], [9.464, 4.181, 21.131], [3.878, 8.606, 16.107], [4.506, 10.02, 14.959], [7.266, 3.485, 15.642], [5.809, 1.449, 18.803], [7.714, 5.295, 21.412], [7.71, 3.858, 22.942], [9.909, 8.128, 15.375], [0.714, 5.297, 21.418], [8.088, 4.048, 13.894], [4.501, 4.152, 15.566], [7.56, 0.274, 19.266], [10.42, 1.973, 16.34], [2.472, 0.828, 18.685], [4.511, 1.193, 12.302], [4.272, 0.155, 19.36], [2.46, 1.461, 20.932], [2.462, 9.434, 21.131], [7.821, 4.113, 17.503], [0.747, 0.188, 19.34], [6.416, 0.65, 17.046], [0.712, 0.048, 21.418], [5.965, 1.458, 20.932], [5.908, 6.695, 18.765], [2.46, 6.712, 20.934], [2.545, 9.924, 17.207], [4.214, 5.296, 21.413], [4.575, 6.833, 15.265], [4.215, 6.662, 22.888], [2.37, 5.412, 17.216], [9.463, 9.432, 21.126], [4.214, 3.855, 22.94], [4.012, 2.213, 17.825], [5.964, 9.43, 21.125], [2.95, 3.574, 16.76], [9.305, 1.154, 11.614], [7.728, 5.518, 19.234], [0.713, 1.415, 22.893], [4.328, 7.804, 17.999], [9.523, 6.731, 18.769], [2.463, 2.709, 22.518], [0.735, 5.646, 19.357], [7.712, 9.106, 22.942], [0.71, 9.107, 22.943], [9.608, 0.055, 16.991], [9.145, 5.692, 14.144], [2.415, 6.648, 18.772], [2.462, 7.96, 22.519], [4.214, 9.104, 22.942], [0.714, 3.858, 22.945], [1.476, 2.286, 17.606], [7.714, 1.415, 22.891], [0.688, 7.778, 17.932], [4.213, 1.413, 22.887], [2.464, 4.182, 21.129], [9.463, 1.461, 20.935], [5.964, 7.958, 22.515], [9.462, 7.959, 22.515], [7.964, 7.86, 14.252], [0.533, 6.051, 15.521], [6.447, 5.567, 14.197], [4.887, 6.544, 13.456], [0.835, 0.555, 15.1], [1.147, 8.487, 10.26], [0.918, 2.393, 13.309], [6.507, 2.913, 12.776], [2.083, 8.028, 15.448], [5.915, 1.201, 14.921], [9.179, 2.687, 17.702], [7.53, 7.178, 10.688], [9.565, 2.788, 14.654], [6.105, 6.257, 10.988], [9.531, 1.289, 19.11], [7.006, 8.776, 15.972]]}, "structure_after_r2SCAN": {"cell_angstrom": [10.5, 10.5, 28.0], "elements": "Si Si Si Si O Si O O O O O O O O Si O Si O O O O Si Si O Si O Si Si O Si O Si O O Si O O Si Si O Si O O O Si O Si O O O O O O O O Si O O O Si O O O O O O Si O O O Si O O O O Hf Hf Hf O O Hf O Hf O Hf O O Hf O O Hf Hf O O Hf Hf O O Hf Hf O O O O Hf O O Hf O Hf O O Hf O O O O O O O Hf O O O O Hf Hf O O O O O Hf Hf O O O O O O O O Hf Hf La La O Li O Li La O O La O O O Li Li O", "tags": "1011010101001010100110011001000000101001000111001101111100101101010111101222222221111221111221211111112211122121212122121112112122111222121222221111111111111111", "positions_angstrom": [[5.5, 5.438, 15.373], [0.029, 0.477, 6.046], [3.643, 0.111, 11.452], [1.325, 1.142, 9.684], [0.359, 4.674, 5.407], [9.368, 2.597, 10.82], [9.82, 3.483, 7.429], [6.807, 0.809, 11.158], [0.684, 6.24, 7.616], [6.292, 5.659, 16.797], [0.181, 1.954, 5.394], [3.672, 9.9, 7.698], [9.997, 7.619, 9.885], [10.15, 7.222, 5.418], [4.477, 3.952, 9.354], [7.643, 7.976, 5.496], [10.278, 6.207, 9.005], [6.54, 6.491, 7.294], [8.519, 3.264, 5.126], [7.572, 0.245, 13.655], [2.08, 6.701, 11.483], [5.299, 6.483, 8.306], [2.772, 0.63, 7.097], [3.118, 9.208, 12.104], [8.006, 0.223, 12.142], [7.267, 3.893, 7.348], [9.726, 9.904, 8.567], [5.81, 2.032, 11.58], [4.418, 3.445, 7.797], [9.18, 8.419, 5.922], [9.658, 9.838, 5.246], [4.358, 3.107, 6.227], [4.987, 6.878, 5.215], [2.139, 1.494, 8.325], [1.911, 5.107, 10.952], [1.559, 10.446, 6.254], [4.695, 7.069, 11.661], [0.732, 6.16, 5.986], [6.57, 6.749, 5.705], [5.281, 8.034, 8.8], [3.713, 6.039, 5.878], [9.44, 8.628, 7.541], [3.912, 6.239, 7.482], [5.164, 2.828, 10.292], [4.128, 9.117, 9.031], [1.839, 4.18, 12.212], [8.556, 4.02, 8.303], [9.779, 0.637, 7.49], [7.901, 7.958, 18.4], [1.645, 3.371, 15.161], [2.232, 6.563, 5.485], [0.334, 2.33, 10.084], [5.463, 5.293, 9.391], [8.576, 9.147, 11.896], [8.381, 3.073, 9.609], [8.504, 8.321, 10.457], [7.074, 5.351, 5.055], [8.817, 5.601, 8.626], [9.367, 3.628, 12.014], [9.993, 3.36, 5.818], [0.585, 5.242, 10.004], [4.503, 10.255, 10.118], [3.708, 4.437, 5.53], [0.593, 10.153, 9.452], [3.584, 1.677, 6.138], [2.27, 0.904, 10.988], [7.146, 3.866, 5.724], [3.082, 4.526, 9.927], [2.947, 8.249, 9.767], [8.459, 9.694, 9.515], [3.325, 7.739, 11.348], [5.812, 2.971, 5.493], [9.424, 5.546, 16.953], [0.789, 6.628, 22.685], [7.792, 6.628, 22.678], [4.292, 0.009, 21.207], [6.041, 2.674, 22.308], [7.791, 0.011, 21.209], [6.041, 4.144, 20.915], [9.544, 6.673, 20.722], [9.54, 2.673, 22.314], [6.461, 3.209, 18.361], [7.904, 9.691, 17.312], [4.294, 5.604, 19.082], [0.803, 9.344, 16.102], [6.043, 6.672, 20.722], [9.542, 4.144, 20.923], [3.934, 8.594, 15.911], [4.541, 10.053, 14.813], [7.308, 3.477, 15.499], [5.902, 1.386, 18.593], [7.792, 5.259, 21.204], [7.787, 3.821, 22.735], [9.916, 8.155, 15.195], [0.792, 5.261, 21.21], [8.148, 4.049, 13.784], [4.574, 4.085, 15.369], [7.637, 0.228, 19.05], [10.48, 1.969, 16.252], [2.542, 0.795, 18.486], [4.498, 1.215, 12.279], [4.348, 0.152, 19.146], [2.538, 1.424, 20.725], [2.54, 9.397, 20.924], [7.867, 4.089, 17.372], [0.825, 0.134, 19.105], [6.535, 0.598, 16.833], [0.789, 0.011, 21.21], [6.043, 1.421, 20.724], [5.978, 6.704, 18.566], [2.538, 6.675, 20.726], [2.599, 9.861, 17.028], [4.291, 5.26, 21.206], [4.579, 6.768, 15.088], [4.293, 6.626, 22.68], [2.45, 5.41, 17.007], [9.54, 9.396, 20.918], [4.292, 3.819, 22.733], [4.139, 2.052, 17.378], [6.042, 9.393, 20.918], [3.004, 3.551, 16.598], [9.265, 1.131, 11.574], [7.799, 5.475, 19.028], [0.791, 1.379, 22.685], [4.394, 7.794, 17.808], [9.59, 6.691, 18.584], [2.541, 2.673, 22.31], [0.818, 5.634, 19.143], [7.79, 9.07, 22.735], [0.788, 9.071, 22.736], [9.672, 0.049, 16.818], [9.172, 5.701, 13.975], [2.504, 6.624, 18.585], [2.54, 7.924, 22.312], [4.292, 9.068, 22.734], [0.792, 3.821, 22.738], [1.555, 2.325, 17.502], [7.792, 1.378, 22.684], [0.723, 7.73, 17.67], [4.29, 1.377, 22.679], [2.541, 4.146, 20.921], [9.541, 1.424, 20.728], [6.042, 7.922, 22.308], [9.54, 7.922, 22.308], [7.92, 7.811, 14.183], [0.587, 6.07, 15.368], [6.469, 5.541, 14.016], [4.844, 6.403, 13.314], [0.902, 0.582, 14.954], [1.086, 8.476, 10.415], [0.946, 2.321, 13.225], [6.504, 2.964, 12.67], [2.129, 8.052, 15.19], [5.721, 1.451, 14.944], [9.214, 2.657, 17.583], [7.446, 7.211, 10.536], [9.652, 2.833, 14.58], [6.151, 6.168, 11.028], [9.587, 1.196, 18.928], [6.946, 8.589, 15.934]]}, "run_times": ["melt and quench of 2 cells with the learned potential PET-MAD, 64 runs (160 atoms): 3,018 to 5,734 s each on 4 vCPUs (AMD EPYC, Intel Xeon).", "r²SCAN relaxation, 128 runs (160 atoms): 147 to 932 s each on 16 vCPUs (AMD EPYC, Intel Xeon).", "HSE06 single point, 4 runs (160 atoms): 391 to 880 s each on 16 vCPUs (AMD EPYC, Intel Xeon)."]}